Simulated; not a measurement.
{"formula": "La3BiO4Cl4", "space_group": "Amm2", "property": "orbital make-up of the electronic states", "method": {"name": "r²SCAN, with Löwdin's projections of the states", "program": "our DFT code", "known_error": "In our tests on 61 crystals, our DFT code and VASP agreed within 0.05 eV on a centre and 1 point on a share nine times in ten, but another choice of orbitals often changes a share by 10 to 60% of itself, and typically moves a centre by 0.1 eV, or by 0.3 for an early metal's d and 0.7 for a metal's p."}, "notes": ["Our DFT code projects the states on free atoms' orbitals, made orthogonal by Löwdin's method, and our own script averages over energy, so counts and shares are approximate.", "A shell's centre is the mean energy of the middle 80% of its filled states, over all its element's atoms, and its marks are the means around their 10% and 90% points. Its count includes its share of the bonds, so a formally empty shell has one too.", "What a shell has below the lowest energy that is counted, as in the 2s bands of N, O and F, is left out, so its count can be short.", "Energies are from the valence-band top, and states are counted down to −12 eV, or −17 for Bi 6s. A shell may have gaps between its marks, so its centre is a mean and needn't be a level. Weight in a distant band can pull a mark far out, and the centre too.", "The shares of the highest filled and the lowest empty state are means over any states that are degenerate with them. Those within 0.3 eV can differ, since a flatter band nearby can outweigh that state.", "The rest of the states lies in shells that aren't named, such as most elements' outer s, or in no orbital, as between the atoms. Most metals' empty p shells aren't projected on, so their neighbours' counts and shares take in part of that weight.", "The d shell of La is wide enough to take in part of the neighbours' states, so its weight in the filled states can be too high.", "The f shell of La is empty in the free atom, so its count is mixed in from other states, and its weight in the filled states depends much on the projection.", "r²SCAN puts the empty f levels of La too low, so their share of the lowest empty states can be too high.", "These states are calculated without spin–orbit coupling, which would split Bi 6p.", "The remaining notes are on the crystal's structure and ground state.", "With spin–orbit coupling a gap in r²SCAN is usually too narrow, so it needn't be nearer the real one than the gap without."], "caution": "The crystal's structure or ground state is in some doubt; see the notes after the results.", "structure": {"cell": {"a": 4.069, "b": 8.121, "c": 14.176}, "sites": [["La", "2a", 0, 0, 0], ["La", "4e", 0.5, 0.247, 0.1807], ["Bi", "2a", 0, 0, 0.5146], ["O", "2b", 0.5, 0, 0.09], ["O", "2b", 0.5, 0, 0.5901], ["O", "4d", 0, 0.2411, 0.591], ["Cl", "2a", 0, 0, 0.2673], ["Cl", "2a", 0, 0, 0.7707], ["Cl", "4e", 0.5, 0.2394, 0.9048]], "relaxed_in": "r²SCAN", "starting_structure": "a calculated one, made by putting other elements into a structure from the Materials Project or the Crystallography Open Database and relaxing it with the learned potential PET-OMat"}, "values": {"filled_shells": {"La 5d": {"electrons_per_atom": 1.2, "centre_eV": -2.14, "lower_mark_eV": -3.4, "upper_mark_eV": -0.9}, "La 4f": {"electrons_per_atom": 0.2, "centre_eV": -1.24, "lower_mark_eV": -2.7, "upper_mark_eV": -0.4}, "Bi 6s": {"electrons_per_atom": 1.8, "centre_eV": -7.71, "lower_mark_eV": -9.4, "upper_mark_eV": -0.7}, "Bi 6p": {"electrons_per_atom": 1.3, "centre_eV": -2.89, "lower_mark_eV": -3.7, "upper_mark_eV": -0.6}, "O 2p": {"electrons_per_atom": 4.8, "centre_eV": -1.47, "lower_mark_eV": -3.3, "upper_mark_eV": -0.5}, "Cl 3p": {"electrons_per_atom": 5.5, "centre_eV": -1.8, "lower_mark_eV": -3.1, "upper_mark_eV": -0.7}}, "shares_within_0.3_eV_of_the_valence_band_top_percent": {"O 2p": 56, "Cl 3p": 22, "Bi 6s": 10, "Bi 6p": 6, "La 4f": 2, "La 5d": 2, "the rest": 2}, "shares_within_0.3_eV_of_the_conduction_band_bottom_percent": {"Bi 6p": 43, "La 4f": 20, "La 5d": 17, "O 2p": 6, "Cl 3p": 2, "Bi 6s": 1, "the rest": 9}, "shares_of_the_highest_filled_state_percent": {"O 2p": 52, "Cl 3p": 26, "Bi 6s": 12, "Bi 6p": 5, "La 4f": 2, "La 5d": 1, "the rest": 1}, "shares_of_the_lowest_empty_state_percent": {"Bi 6p": 54, "La 5d": 17, "O 2p": 8, "La 4f": 6, "Cl 3p": 3, "Bi 6s": 2, "the rest": 11}}, "ground_state": {"method": "r²SCAN", "program": "our DFT code", "energy_above_hull_meV_per_atom": 6, "magnetic_order": "none"}, "notes_on_the_results": {"notes": ["The remaining notes are on the crystal's structure and ground state.", "The crystal lies 6 meV per atom above another structure of this formula, one from our own calculations in space group P-1.", "Without spin–orbit coupling, a wide gap in r²SCAN of an oxide of Bi is typically within about 10% of the measured edge of absorption."]}, "run_times": {"this_property": ["Our DFT code, r²SCAN single point with density of states (12 atoms, 96 k-points, 896-point k-mesh for the density of states): 63 s on 16 vCPUs (Intel Xeon)."]}}